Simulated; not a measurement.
{"formula": "Ba2Mg5In3", "space_group": "Ibam", "property": "orbital make-up of the electronic states", "method": {"name": "r²SCAN, with Löwdin's projections of the states", "program": "our DFT code", "known_error": "In our tests on 61 crystals, our DFT code and VASP agreed within 0.05 eV on a centre and 1 point on a share nine times in ten, but another choice of orbitals often changes a share by 10 to 60% of itself, and typically moves a centre by 0.1 eV, or by 0.3 for an early metal's d and 0.7 for a metal's p."}, "notes": ["Our DFT code projects the states on free atoms' orbitals, made orthogonal by Löwdin's method, and our own script averages over energy, so counts and shares are approximate.", "A shell's centre is the mean energy of the middle 80% of its filled states, over all its element's atoms, and its marks are the means around their 10% and 90% points. Its count includes its share of the bonds, so a formally empty shell has one too.", "Energies are from the Fermi level, and states are counted down to −17 eV. A shell may have gaps between its marks, so its centre is a mean and needn't be a level. Weight in a distant band can pull a mark far out, and the centre too.", "Densities of states are of both spins, and are converged to about 5%, except beside narrow peaks and in dips. Those at the Fermi level are averaged over about 0.1 eV, so beside a steep edge they take in its tail.", "The rest of the states lies in shells that aren't named, such as most elements' outer s, or in no orbital, as between the atoms. Most metals' empty p shells aren't projected on, so their neighbours' counts and shares take in part of that weight.", "The empty d shell of Ba is projected on for the shares, and not for the counts.", "The d shell of Ba is wide enough to take in part of the neighbours' states, so its weight at the Fermi level can be too high.", "These states are calculated without spin–orbit coupling, which would split Ba 5p and In 5p."], "values": {"filled_shells": {"Ba 5p": {"electrons_per_atom": 6.0, "centre_eV": -13.81, "lower_mark_eV": -13.9, "upper_mark_eV": -13.7}, "In 5s": {"electrons_per_atom": 1.6, "centre_eV": -5.29, "lower_mark_eV": -6.6, "upper_mark_eV": -2.1}, "In 5p": {"electrons_per_atom": 3.5, "centre_eV": -1.4, "lower_mark_eV": -3.7, "upper_mark_eV": -0.3}}, "states_at_the_fermi_level_per_eV_per_atom": 0.56, "mean_states_per_eV_per_atom_in_ranges_from_the_fermi_level": {"−1.5 to 0 eV": 0.6, "−0.3 to 0 eV": 0.64, "0 to 0.3 eV": 0.51, "0 to 1.5 eV": 0.35}, "shares_at_the_fermi_level_percent": {"In 5p": 49, "Ba 5d": 30, "In 5s": 2, "the rest": 19}, "states_at_the_fermi_level_per_eV_per_atom_of_its_element": {"Ba 5d": 0.84, "In 5s": 0.03, "In 5p": 0.91}}, "structure": {"cell": {"a": 12.47, "b": 13.838, "c": 7.01}, "sites": [["Ba", "8j", 0.2484, 0.1233, 0], ["Mg", "4a", 0, 0, 0.25], ["Mg", "8g", 0, 0.2485, 0.25], ["Mg", "8j", 0.1362, 0.383, 0], ["In", "4b", 0.5, 0, 0.25], ["In", "8j", 0.1324, 0.8711, 0]], "relaxed_in": "r²SCAN", "starting_structure": "a calculated one from the Alexandria database"}, "ground_state": {"method": "r²SCAN", "program": "our DFT code", "energy_above_hull_meV_per_atom": 41, "magnetic_order": "none"}, "notes_on_the_results": {"notes": ["Within 1.5 eV of the Fermi level the density of states, per eV and atom and averaged over about 0.1 eV, is highest (0.91) at −0.55 eV. It stays above half of that from −0.97 to +0.23 eV. Within 1.5 eV of the Fermi level it is lowest (0.24) at +0.45 eV."]}, "run_times": {"this_property": ["Our DFT code, r²SCAN single point with density of states, 2 runs (20 atoms, 6×6×6 k-mesh, 11×11×11 k-mesh for the density of states): 2.0 to 2.4 min each on 16 vCPUs (AMD EPYC).", "Of these, the runs added for the analysis of the shells (methods run: r²SCAN) used 38 vCPU-minutes.", "Of these, the runs added for the analysis of the Fermi level (methods run: r²SCAN) used 32 vCPU-minutes.", "A calculation may also rest on runs that weren't added for it."]}}